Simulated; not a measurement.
{"formula": "Ba2SmInTe5", "space_group": "Cmc2_1", "property": "relaxed structure and ground state", "method": {"name": "r²SCANh", "program": "our DFT code", "in_general": "The crystal is relaxed with density functional theory in our DFT code, a plane-wave PAW code, using r²SCANh, a hybrid of r²SCAN with a tenth of exact exchange, with spin. DFT starts from a learned potential's guess (PET-MAD or PET-OMat) where that lies near the starting structure, and from the starting structure too where the guess goes far. A few collinear magnetic orders are tried wherever a moment survives, and the relaxation keeps the starting symmetry unless such an order lowers it. All this is at 0 K, for perfectly ordered crystals, without zero-point energy, spin–orbit coupling, a Hubbard U or long-range dispersion forces. Here r²SCAN relaxes each crystal first and searches its magnetic orders. r²SCANh then relaxes it again on a coarser k-mesh, and its energy is corrected to the usual mesh by the change that r²SCAN shows between the two. That leaves an error of about 2 meV per atom in an insulator, and up to 20 in a metal. Where both functionals give a crystal no moments and a gap of over 0.15 eV, and r²SCAN shows that the coarser mesh displaces its structure, that is corrected in the same way.", "caveats": ["Sm's empty 4f level may really lie below the conduction band, and narrow the gap.", "Holding 4f in the core can leave false steps in formation energy against La and Lu, which keep it in the valence. We haven't measured them in r²SCANh. A frozen 4f shell overstates the lanthanides' contraction. In our r²SCAN tests against measured cells, insulators' volumes were typically 2% too large with Pr or Nd and 1 to 2% too small with Dy to Tm, against 0.5% too large with Y, La or Lu.", "Spin–orbit coupling, which is left out, may narrow this gap. In our tests on 257 tellurides, pooled over methods from PBE and r²SCAN to hybrids and G₀W₀, it took 0.2 eV off the gap in the median, and up to 0.6.", "Our PAW files hold the 4f electrons of Sm in the core, as those of a trivalent ion, so its 4f moments and levels are left out unless a method treats that shell by name."]}, "notes": ["Sm is calculated as trivalent, with its 4f electrons held in the core, so their moment and levels are left out. Its PAW file is pslibrary's, regenerated by Quantum ESPRESSO 7.5's atomic code with an added f projector that was set by agreement with VASP."], "structure": {"cell": {"a": 4.588, "b": 20.538, "c": 14.34}, "sites": [["Ba", "4a", 0, 0.1188, 0], ["Ba", "4a", 0, 0.1291, 0.3645], ["Sm", "4a", 0, 0.2088, 0.6624], ["In", "4a", 0, 0.4427, 0.2479], ["Te", "4a", 0, 0.0479, 0.6332], ["Te", "4a", 0, 0.2919, 0.017], ["Te", "4a", 0, 0.3111, 0.3171], ["Te", "4a", 0, 0.3564, 0.68], ["Te", "4a", 0, 0.4966, 0.9173]], "relaxed_in": "r²SCANh", "starting_structure": "a measured one from the Crystallography Open Database", "before_relaxation": {"space_group": "Cmc2_1", "cell": {"a": 4.535, "b": 20.151, "c": 14.086}, "sites": [["Ba", "4a", 0, 0.1184, 0], ["Ba", "4a", 0, 0.1293, 0.3657], ["Sm", "4a", 0, 0.2089, 0.6646], ["In", "4a", 0, 0.444, 0.2475], ["Te", "4a", 0, 0.0476, 0.631], ["Te", "4a", 0, 0.2924, 0.0178], ["Te", "4a", 0, 0.3107, 0.3205], ["Te", "4a", 0, 0.3584, 0.6809], ["Te", "4a", 0, 0.496, 0.9199]]}}, "values": {"volume_Å3_per_atom": 37.53, "density_g_per_cm3": 5.79, "band_gap_eV": 1.54, "least_direct_gap_eV": 1.54, "magnetic_order_without_4f_moments": "none"}, "measured": ["Measured at 153 K: a = 4.535 Å, b = 20.151 Å and c = 14.086 Å (Yin et al., Inorganic Chemistry, 2012; COD 4330902). The relaxed volume is 5.0% larger. In the measured cell, the relaxed fractional coordinates put every atom within 0.05 Å of its measured place."], "notes_on_the_results": {"notes": ["Relaxed Ba₂SmInTe₅: space group Cmc2_1, 18 atoms in the primitive cell, 37.53 Å³ per atom, 5.79 g/cm³", "Neighbours: Ba1 and Ba2 have 8 Te at 3.49 to 4.20 Å [more Te from 4.92 Å]. Sm has 6 Te at 3.04 to 3.33 Å [SmTe₆ octahedron, angles 85 to 95°]. In has 4 Te (1 at 2.73, 2 at 2.83 and 1 at 2.88 Å) [InTe₄ tetrahedron, angles 97 to 119°]. Te1 has 2 In at 2.83 Å (108° apart), 1 Sm at 3.33 Å and 2 Ba at 3.92 and 4.20 Å. Te2 has 2 Sm at 3.10 Å (95° apart) and 3 Ba at 3.56 Å. Te3 has 1 In at 2.88 Å, 2 Sm at 3.22 Å and 3 Ba (2 at 3.77 and 1 at 3.80 Å). Te4 has 1 Sm at 3.04 Å and 4 Ba (2 at 3.49 and 2 at 3.51 Å). Te5 has 1 In at 2.73 Å and 4 Ba (2 at 3.53 and 2 at 3.60 Å).", "Formation energy: −1.645 eV per atom, from bcc Ba (space group Im-3m), rhombohedral Sm (space group R-3m), tetragonal In (space group I4/mmm) and trigonal Te (space group P3_121).", "Holding 4f in the core can leave false steps in formation energy against La and Lu, which keep it in the valence. We haven't measured them in r²SCANh. A frozen 4f shell overstates the lanthanides' contraction. In our r²SCAN tests against measured cells, insulators' volumes were typically 2% too large with Pr or Nd and 1 to 2% too small with Dy to Tm, against 0.5% too large with Y, La or Lu. Sm's empty 4f level may really lie below the conduction band, and narrow the gap.", "Magnetism: no moments. Sm's 4f moment is left out, since its 4f electrons are held in the core.", "r²SCAN had relaxed the crystal to 37.59 Å³ per atom.", "Band gap (r²SCANh): 1.54 eV, direct, at Γ. Spin–orbit coupling, which is left out, may narrow this gap. In our tests on 257 tellurides, pooled over methods from PBE and r²SCAN to hybrids and G₀W₀, it took 0.2 eV off the gap in the median, and up to 0.6. On this structure r²SCAN's gap is 1.08 eV, and direct."]}, "run_times": {"this_calculation": ["The learned potential PET-OMat, first guess at the structure, which DFT may not use (18 atoms): 9 s on 4 vCPUs (AMD EPYC).", "Our DFT code, r²SCAN single point, 2 runs (18 atoms): 28 s (10 k-points) and 49 s (20 k-points, spin-polarised) on 4 vCPUs (AMD EPYC).", "Our DFT code, r²SCAN single point (18 atoms, 80 k-points): 37 s on 16 vCPUs (Intel Xeon).", "Our DFT code, r²SCAN relaxation, 2 runs (18 atoms): 20 s (20 k-points, 7 steps) and 32 s (81 k-points, 3 steps) on 16 vCPUs (AMD EPYC).", "Our DFT code, r²SCANh relaxation (18 atoms, 10 k-points, 5 steps): 8.4 min on 32 vCPUs (AMD EPYC).", "Our DFT code, r²SCAN single point with band energies (18 atoms, 20 k-points, bands at 26 k-points): 26 s on 16 vCPUs (AMD EPYC).", "Our DFT code, r²SCAN single point with band energies (18 atoms, 20 k-points, bands at 4 k-points): 66 s on 4 vCPUs (AMD EPYC).", "Our DFT code, r²SCANh single point (18 atoms, 20 k-points): 2.3 min on 32 vCPUs (AMD EPYC).", "Together these used 6.4 vCPU-hours."]}}